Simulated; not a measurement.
{"molecule": "HfF2(OH)2", "what": "How difluorodihydroxohafnium ionises, takes up an electron and breaks into ions, in the gas", "formula": "H2F2HfO2", "ligands": {"OH": "hydroxo"}, "about": "Each species is calculated as one molecule in vacuum, in its lowest form found. Molecules are chosen to fill series, and some have never been made.", "series": ["The ions of MF2(OH)2, in the gas", "The ions of Hf(OH)2X2, in the gas", "The ions of HfF2X2, in the gas", "The ions of HfFₙ(OH)2, in the gas", "The ions of HfF₄₋ₙ(OH)ₙ, in the gas", "The ions of HfF2(OH)ₙ, in the gas", "Ions by the loss of F from MF2(OH)2, in the gas", "Ions by the loss of X from Hf(OH)2X2, in the gas", "Ions by the loss of F from HfF2X2, in the gas", "Ions by the loss of F from HfF₄₋ₙ(OH)ₙ, in the gas", "Ions by the loss of F from HfF2(OH)ₙ, in the gas", "Ions by the loss of OH from MF2(OH)2, in the gas", "Ions by the loss of OH from Hf(OH)2X2, in the gas", "Ions by the loss of X from HfF2X2, in the gas", "Ions by the loss of OH from HfFₙ(OH)2, in the gas", "Ions by the loss of OH from HfF₄₋ₙ(OH)ₙ, in the gas"], "method": {"program": "PySCF 2.15.1, with density fitting. Our own code converges most of its orbitals, by direct minimisation, moves the atoms, and does some of its sums in a faster order.", "structures": "Relaxed in ωB97X-D3(BJ) and def2-TZVP (def2-SVP on C and H past 12 atoms), with core potentials beyond Kr, and with diffuse s and p functions for an anion. Differences of its forces gave the harmonic vibrations. Hirshfeld's charges and spins rest on spherical, spin-restricted Hartree–Fock atoms in their ground configurations, with fractional fillings.", "search": "A neutral's shapes, conformers and spins were searched with the learned potential OrbMol-v2, and then with DFT. Each ion was relaxed in its likely spins, first in def2-SVP, from the neutral's structure, from forms that the potential proposed and, with up to 8 atoms, from stretched and bent ones. It's the lowest form that any start reached, even if its bonds changed. Other isomers weren't searched for, and may lie lower.", "energies": "Differences of single points on those structures, with all electrons and scalar relativity (X2C), in x2c-TZVPPall with diffuse s, p and d functions (on H, x2c-TZVPall with a diffuse s). Each electronic state is the lowest found in ωB97X-D3(BJ), and the other methods start from it. Open shells are unrestricted, and so is a singlet where that was found to lower it. The main method is ωB97M-V, whose VV10 term is added after convergence, and B2GP-PLYP is a double hybrid. Each species has the spin that is lowest in ωB97M-V, unless all three other functionals put another lower. PBE0, and r²SCAN more so, tend to spread a hole or an extra electron too widely, which makes such ions too stable. An anion counts only if it holds its electron, in ωB97M-V and at its own structure, since the energy of one that doesn't depends on the basis.", "CCSD(T)": "On BHandHLYP's determinant of the same state, in x2c-QZVPPall with diffuse s to f functions (on H, x2c-TZVPPall with diffuse s and p). The empty orbitals are cut to the natural ones with fillings over about 10⁻⁴, and MP2 adds the rest. The valence is correlated, with the outer core of groups 1 to 12 and the filled d shell of groups 13 and 14. It isn't extrapolated to a complete basis.", "shared_terms": "Every method's value includes the same spin–orbit shift, from two-component X2C with Boettger's screening, in a split-valence basis, with 30% exact and 70% non-collinear Slater exchange, whose spin part is scaled where a transition metal's spin would otherwise change. In tests that scaling itself lowered a state by up to 0.14 eV (2% of an ionisation energy), and which states had it isn't recorded. The shift can also miss much of a degenerate level's lowering, which matters most in small radicals of heavy metals. Adiabatic values and thresholds are for 0 K, with the same unscaled zero-point energies. Vertical ones have none. An affinity is positive where the anion lies below the neutral.", "neutrals_whose_search_was_refined_in_PBE0-D3(BJ)_in_dft": ["HfF2(OH)2", "HfF(OH)2", "HfF2(OH)", "OH"]}, "checks_against_measurements": ["On 24 measured vertical ionisation energies of transition metals' compounds (d⁰ and d¹⁰ halides and oxides, metallocenes and two carbonyls), ωB97M-V is off by a mean of 0.22 eV (2.3%), which passes the limit of 5% that was set beforehand, as do its trends. It had no case like this one, so this counts as unchecked.", "On 23 measured adiabatic ionisation energies of transition metals' compounds (small oxides, carbonyls, Cp compounds and three monofluorides), ωB97M-V is off by a mean of 0.22 eV (2.9%), which passes the limit of 5% that was set beforehand, as do its trends. It had no case like this one, so this counts as unchecked.", "On 36 measured adiabatic electron affinities of transition metals' compounds (mostly oxides and carbonyls, with only two halides), ωB97M-V is off by a mean of 0.20 eV (9.8%), which passes the limit of 12% that was set beforehand, as do its trends. It had no case like this one, so this counts as unchecked.", "On 14 measured vertical detachment energies (two thirds of them of metal halides' closed-shell anions), ωB97M-V is off by a mean of 0.13 eV (2.7%), but that is too few to judge. It gave no value for 1 more. Its mean signed error is -2.0%, and its largest is 0.22 eV. Its differences between related molecules are 17% off, and 5 of the 5 that are clearly not zero have the right sign. The other methods' mean errors are PBE0-D3(BJ) 11.1% on 14, r²SCAN-D4 15.0% on 14, B2GP-PLYP-D3(BJ) 5.4% on 14, CCSD(T) 1.2% on 14.", "On 16 measured thresholds of dissociative ionisation (of halomethanes, three hydrides and three carbonyls), ωB97M-V is off by a mean of 0.25 eV (2.1%), which passes the limit of 3% that was set beforehand, as do its trends. It had no case like this one, so this counts as unchecked.", "Vertical affinities and the other thresholds have no check of their own."], "check_of_the_search": "120 of these molecules, of up to 25 atoms, were drawn at random and calculated again from other starts, with twice the search. Of 63 main-group ones, 59 kept their ionisation energies and adiabatic affinity within 0.05 eV (about 0.5% of an ionisation energy), and in 1 a value changed by over 0.2 eV or only one search found the ion. Of 57 with a transition metal, 54 kept their ionisation energies and adiabatic affinity within 0.05 eV (about 0.5% of an ionisation energy), and in none a value changed by over 0.2 eV or only one search found the ion.", "check_in_a_second_code": "Psi4 1.11 repeated ωB97M-V's single points for 56 small molecules drawn at random, from its own first guess and with no search for the electronic state. Of 99 adiabatic ionisation energies and affinities, 88 agree within 0.02 eV (about 0.2% of an ionisation energy, or 1% of an affinity), and 9 differ by over 0.1 eV. In 8 of those Psi4's total energies are the higher, as they would be if it stopped in a higher state. The median difference is 0.3 meV. ", "ionisation": {"vertical_ionisation_energy": {"eV": {"ωB97M-V": 12.2, "PBE0-D3(BJ)": 11.78, "r²SCAN-D4": 11.44, "B2GP-PLYP-D3(BJ)": 12.2, "CCSD(T)": 12.35}, "agreement": "They agree on its sign, and span 0.91 eV (7% of ωB97M-V's).", "of_which_eV": {"spin–orbit": 0.0}}, "adiabatic_ionisation_energy": {"eV": {"ωB97M-V": 11.44, "PBE0-D3(BJ)": 11.19, "r²SCAN-D4": 11.05, "B2GP-PLYP-D3(BJ)": 11.51, "CCSD(T)": 11.6}, "agreement": "They agree on its sign, and span 0.55 eV (5% of ωB97M-V's).", "of_which_eV": {"zero-point": 0.01, "spin–orbit": 0.03}}, "the_ion's_relaxation_from_the_neutral's_structure_in_ωB97M-V_eV": -0.8, "the_orbital_that_is_emptied_in_ωB97M-V": {"percent_on": {"O 2p": 94}, "rms_radius_Å": 1.9, "without_that_electron_it_is_a": "doublet"}}, "attachment": {"adiabatic_electron_affinity": {"eV": {"ωB97M-V": -0.3, "PBE0-D3(BJ)": -0.22, "r²SCAN-D4": -0.19, "B2GP-PLYP-D3(BJ)": -0.26, "CCSD(T)": -0.21}, "agreement": "They agree on its sign, and span 0.11 eV (37% of ωB97M-V's).", "of_which_eV": {"zero-point": 0.0, "spin–orbit": -0.06}}, "anion's_vertical_detachment_energy": {"eV": {"ωB97M-V": 1.55, "PBE0-D3(BJ)": 1.64, "r²SCAN-D4": 1.64, "B2GP-PLYP-D3(BJ)": 1.59, "CCSD(T)": 1.61}, "agreement": "They agree on its sign, and span 0.09 eV (6% of ωB97M-V's).", "of_which_eV": {"spin–orbit": 0.0}}, "the_extra_electron's_orbital_in_the_relaxed_anion_in_ωB97M-V": {"percent_on": {"Hf 6s": 41, "Hf 5d": 38, "O 2p": 4, "beyond the free atoms' filled and partly filled shells": 15}, "rms_radius_Å": 2.0, "without_that_electron_it_is_a": "singlet"}, "notes": ["At the neutral's structure, HfF2(OH)2⁻ isn't bound in these calculations, so no vertical affinity is given.", "In ωB97M-V the anion lies above the neutral and a free electron, so it's at best metastable.", "With its dipole of 3.4 D in ωB97M-V, the neutral may hold an electron very weakly at its own structure, farther out than these bases reach."]}, "breaking": {"a_threshold_is": "The least energy that an electron has to bring, for two parts at rest in their lowest forms. An ion can appear later than that, since no barrier or rate of breaking is calculated, and attachment happens only at the molecule's resonances, which aren't calculated either. A negative threshold means that the step gives out energy. To break a bond into neutrals or an ion pair, an electron usually has to excite the molecule first, which can take several eV more than the energy given. Only the breaks that are listed were calculated, and another, such as one within a ligand or the loss of H2 or HX, may need less.", "breaks": [{"parts": [{"species": "HfF(OH)2", "name": "fluorodihydroxohafnium", "spins": {"HfF(OH)2": "doublet", "HfF(OH)2⁺": "singlet", "HfF(OH)2⁻": "singlet"}, "in_ωB97M-V_eV": {"adiabatic ionisation energy": 6.87, "adiabatic electron affinity": 0.68}}, {"species": "F", "name": "fluorine atom", "spins": {"F": "doublet", "F⁺": "triplet", "F⁻": "singlet"}, "in_ωB97M-V_eV": {"adiabatic ionisation energy": 17.43, "adiabatic electron affinity": 3.34}}], "thresholds": [{"bond dissociation energy at 0 K": "HfF2(OH)2 → HfF(OH)2 + F", "eV": {"ωB97M-V": 6.95, "PBE0-D3(BJ)": 6.76, "r²SCAN-D4": 6.9, "B2GP-PLYP-D3(BJ)": 6.93, "CCSD(T)": 6.95}, "agreement": "They agree on its sign, and span 0.19 eV (3% of ωB97M-V's).", "of_which_eV": {"zero-point": -0.06, "spin–orbit": 0.05}}, {"dissociative ionisation": "e⁻ + HfF2(OH)2 → HfF(OH)2⁺ + F + 2 e⁻", "eV": {"ωB97M-V": 13.82, "PBE0-D3(BJ)": 13.67, "r²SCAN-D4": 13.83, "B2GP-PLYP-D3(BJ)": 13.84, "CCSD(T)": 13.87}, "agreement": "They agree on its sign, and span 0.20 eV (1% of ωB97M-V's).", "of_which_eV": {"zero-point": -0.01, "spin–orbit": 0.01}, "dissociation_energy_of_HfF2(OH)2⁺_into_these_in_ωB97M-V_eV": 2.38}, {"dissociative ionisation": "e⁻ + HfF2(OH)2 → HfF(OH)2 + F⁺ + 2 e⁻", "eV": {"ωB97M-V": 24.38, "PBE0-D3(BJ)": 24.19, "r²SCAN-D4": 24.42, "B2GP-PLYP-D3(BJ)": 24.3, "CCSD(T)": 24.27}, "agreement": "They agree on its sign, and span 0.23 eV (1% of ωB97M-V's).", "of_which_eV": {"zero-point": -0.06, "spin–orbit": 0.05}, "dissociation_energy_of_HfF2(OH)2⁺_into_these_in_ωB97M-V_eV": 12.95}, {"dissociative attachment": "e⁻ + HfF2(OH)2 → HfF(OH)2⁻ + F", "eV": {"ωB97M-V": 6.27, "PBE0-D3(BJ)": 6.13, "r²SCAN-D4": 6.35, "B2GP-PLYP-D3(BJ)": 6.24, "CCSD(T)": 6.17}, "agreement": "They agree on its sign, and span 0.22 eV (4% of ωB97M-V's).", "of_which_eV": {"zero-point": -0.1, "spin–orbit": 0.07}, "dissociation_energy_of_HfF2(OH)2⁻_into_these_in_ωB97M-V_eV": 5.98}, {"dissociative attachment": "e⁻ + HfF2(OH)2 → HfF(OH)2 + F⁻", "eV": {"ωB97M-V": 3.62, "PBE0-D3(BJ)": 3.54, "r²SCAN-D4": 3.61, "B2GP-PLYP-D3(BJ)": 3.57, "CCSD(T)": 3.6}, "agreement": "They agree on its sign, and span 0.08 eV (2% of ωB97M-V's).", "of_which_eV": {"zero-point": -0.06, "spin–orbit": 0.05}, "dissociation_energy_of_HfF2(OH)2⁻_into_these_in_ωB97M-V_eV": 3.32}, {"ion pair": "e⁻ + HfF2(OH)2 → HfF(OH)2⁺ + F⁻ + e⁻", "eV": {"ωB97M-V": 10.48, "PBE0-D3(BJ)": 10.45, "r²SCAN-D4": 10.54, "B2GP-PLYP-D3(BJ)": 10.48, "CCSD(T)": 10.53}, "agreement": "They agree on its sign, and span 0.09 eV (1% of ωB97M-V's).", "of_which_eV": {"zero-point": -0.01, "spin–orbit": 0.01}}]}, {"parts": [{"species": "HfF2(OH)", "name": "difluoro(hydroxo)hafnium", "spins": {"HfF2(OH)": "doublet", "HfF2(OH)⁺": "singlet", "HfF2(OH)⁻": "singlet"}, "in_ωB97M-V_eV": {"adiabatic ionisation energy": 7.4, "adiabatic electron affinity": 0.94}}, {"species": "OH", "name": "hydroxyl radical", "spins": {"OH": "doublet", "OH⁺": "triplet", "OH⁻": "singlet"}, "in_ωB97M-V_eV": {"adiabatic ionisation energy": 12.98, "adiabatic electron affinity": 1.7}}], "thresholds": [{"bond dissociation energy at 0 K": "HfF2(OH)2 → HfF2(OH) + OH", "eV": {"ωB97M-V": 5.76, "PBE0-D3(BJ)": 5.57, "r²SCAN-D4": 5.61, "B2GP-PLYP-D3(BJ)": 5.76, "CCSD(T)": 5.77}, "agreement": "They agree on its sign, and span 0.20 eV (3% of ωB97M-V's).", "of_which_eV": {"zero-point": -0.11, "spin–orbit": 0.06}}, {"dissociative ionisation": "e⁻ + HfF2(OH)2 → HfF2(OH)⁺ + OH + 2 e⁻", "eV": {"ωB97M-V": 13.17, "PBE0-D3(BJ)": 13.02, "r²SCAN-D4": 13.07, "B2GP-PLYP-D3(BJ)": 13.21, "CCSD(T)": 13.22}, "agreement": "They agree on its sign, and span 0.20 eV (2% of ωB97M-V's).", "of_which_eV": {"zero-point": -0.08, "spin–orbit": 0.03}, "dissociation_energy_of_HfF2(OH)2⁺_into_these_in_ωB97M-V_eV": 1.73}, {"dissociative ionisation": "e⁻ + HfF2(OH)2 → HfF2(OH) + OH⁺ + 2 e⁻", "eV": {"ωB97M-V": 18.74, "PBE0-D3(BJ)": 18.52, "r²SCAN-D4": 18.6, "B2GP-PLYP-D3(BJ)": 18.69, "CCSD(T)": 18.69}, "agreement": "They agree on its sign, and span 0.22 eV (1% of ωB97M-V's).", "of_which_eV": {"zero-point": -0.15, "spin–orbit": 0.06}, "dissociation_energy_of_HfF2(OH)2⁺_into_these_in_ωB97M-V_eV": 7.3}, {"dissociative attachment": "e⁻ + HfF2(OH)2 → HfF2(OH)⁻ + OH", "eV": {"ωB97M-V": 4.82, "PBE0-D3(BJ)": 4.7, "r²SCAN-D4": 4.83, "B2GP-PLYP-D3(BJ)": 4.81, "CCSD(T)": 4.73}, "agreement": "They agree on its sign, and span 0.13 eV (3% of ωB97M-V's).", "of_which_eV": {"zero-point": -0.15, "spin–orbit": 0.08}, "dissociation_energy_of_HfF2(OH)2⁻_into_these_in_ωB97M-V_eV": 4.52}, {"dissociative attachment": "e⁻ + HfF2(OH)2 → HfF2(OH) + OH⁻", "eV": {"ωB97M-V": 4.06, "PBE0-D3(BJ)": 3.99, "r²SCAN-D4": 3.99, "B2GP-PLYP-D3(BJ)": 4.02, "CCSD(T)": 3.99}, "agreement": "They agree on its sign, and span 0.07 eV (2% of ωB97M-V's).", "of_which_eV": {"zero-point": -0.11, "spin–orbit": 0.06}, "dissociation_energy_of_HfF2(OH)2⁻_into_these_in_ωB97M-V_eV": 3.76}, {"ion pair": "e⁻ + HfF2(OH)2 → HfF2(OH)⁺ + OH⁻ + e⁻", "eV": {"ωB97M-V": 11.46, "PBE0-D3(BJ)": 11.44, "r²SCAN-D4": 11.45, "B2GP-PLYP-D3(BJ)": 11.48, "CCSD(T)": 11.44}, "agreement": "They agree on its sign, and span 0.04 eV (0% of ωB97M-V's).", "of_which_eV": {"zero-point": -0.07, "spin–orbit": 0.03}}]}], "notes": ["In ωB97M-V the lowest dissociative ionisation here is e⁻ + HfF2(OH)2 → HfF2(OH)⁺ + OH + 2 e⁻, at 13.17 eV. It's the lowest in the other methods too.", "In ωB97M-V the lowest dissociative attachment here is e⁻ + HfF2(OH)2 → HfF(OH)2 + F⁻, at 3.62 eV. It's the lowest in the other methods too."]}, "structures": [{"species": "HfF2(OH)2", "spin": "singlet", "in_ωB97X-D3(BJ)": {"parts": [{"part": "Hf", "count": 1, "Hirshfeld_charge_e": 0.96}, {"part": "F", "count": 2, "distances_Å": {"Hf–F": 1.921}, "Hirshfeld_charge_e": -0.29}, {"part": "OH", "count": 2, "distances_Å": {"Hf–O": 1.917}, "Hirshfeld_charge_e": -0.19}], "angles_degrees": {"F–Hf–F": [108], "F–Hf–O": [109], "O–Hf–O": [112]}, "zero_point_energy_eV": 0.775, "harmonic_wavenumbers_cm⁻¹": "158 163 168 171 176 178 214 243 284 624 632 696 725 4032 4036", "atoms_Å": "Hf 0.000 0.000 0.000; F 1.910 -0.090 -0.186; F -0.491 1.824 0.352; O -0.533 -1.091 1.483; H -0.861 -1.706 2.130; O -0.817 -0.566 -1.639; H -1.277 -0.950 -2.378"}}, {"species": "HfF2(OH)2⁺", "spin": "doublet", "⟨S²⟩_in_ωB97M-V": 0.77, "starts_relaxed": {"by the learned potential": 28, "by DFT": 9}, "in_ωB97X-D3(BJ)": {"parts": [{"part": "Hf", "count": 1, "Hirshfeld_charge_e": 1.25, "Hirshfeld_spin": -0.03}, {"part": "F", "count": 2, "distances_Å": {"Hf–F": 1.872}, "Hirshfeld_charge_e": -0.22, "Hirshfeld_spin": 0.0}, {"part": "OH", "count": 2, "distances_Å": {"Hf–O": 2.003}, "Hirshfeld_charge_e": 0.09, "Hirshfeld_spin": 0.51}], "angles_degrees": {"F–Hf–F": [117], "F–Hf–O": [113, 118], "O–Hf–O": [70]}, "zero_point_energy_eV": 0.784, "harmonic_wavenumbers_cm⁻¹": "85 135 139 164 222 239 396 419 560 632 659 702 708 3779 3798", "atoms_Å": "Hf 0.000 0.000 0.000; F 1.817 0.073 -0.445; F -0.740 1.532 0.779; O -0.701 -1.703 0.789; H -0.585 -2.666 0.769; O -1.107 -0.991 -1.350; H -2.026 -1.216 -1.566"}}, {"species": "HfF2(OH)2⁻", "spin": "doublet", "⟨S²⟩_in_ωB97M-V": 0.75, "starts_relaxed": {"by the learned potential": 28, "by DFT": 9}, "in_ωB97X-D3(BJ)": {"parts": [{"part": "Hf", "count": 1, "Hirshfeld_charge_e": 0.38, "Hirshfeld_spin": 0.92}, {"part": "F", "count": 1, "distances_Å": {"Hf–F": 2.013}, "Hirshfeld_charge_e": -0.38, "Hirshfeld_spin": 0.02}, {"part": "F", "count": 1, "distances_Å": {"Hf–F": 1.978}, "Hirshfeld_charge_e": -0.36, "Hirshfeld_spin": 0.02}, {"part": "OH", "count": 2, "distances_Å": {"Hf–O": 2.019}, "Hirshfeld_charge_e": -0.32, "Hirshfeld_spin": 0.02}], "angles_degrees": {"F–Hf–F": [173], "F–Hf–O": [89, 94], "O–Hf–O": [131]}, "zero_point_energy_eV": 0.778, "harmonic_wavenumbers_cm⁻¹": "79 114 139 168 205 349 359 487 524 540 563 583 597 3920 3921", "atoms_Å": "Hf 0.000 0.000 0.000; F 1.929 0.573 0.045; F -1.947 -0.341 0.062; O 0.448 -1.454 1.327; H 1.376 -1.548 1.550; O 0.080 0.040 -2.017; H 0.941 0.221 -2.400"}}], "run_times": ["ωB97X-D3(BJ) relaxations of a neutral species, with its vibrations, and its single points in four functionals and with spin–orbit coupling, and its ions at that structure, its Hartree–Fock orbitals and its dipole in small fields, in PySCF (7 atoms): 264 s on 8 vCPUs (AMD EPYC).", "CCSD(T) in a quadruple-zeta basis, in PySCF, 17 runs (5 to 7 atoms): 71 to 912 s each on 16 vCPUs (AMD EPYC, Intel Xeon).", "search over the ions' shapes, conformers and spins, with the learned potential OrbMol-v2, 3 runs (5 to 7 atoms): 21 to 49 s each on 4 vCPUs (AMD EPYC).", "ωB97X-D3(BJ) relaxations of a cation, with its vibrations, and its single points in four functionals and with spin–orbit coupling, in PySCF (7 atoms): 970 s on 8 vCPUs (AMD EPYC).", "ωB97X-D3(BJ) relaxations of an anion, with its vibrations, and its single points in four functionals and with spin–orbit coupling, in PySCF (7 atoms): 633 s on 8 vCPUs (Intel Xeon).", "ωB97X-D3(BJ) relaxations of a neutral species, with its vibrations, and its single points in four functionals and with spin–orbit coupling, and its ions at that structure, its Hartree–Fock orbitals and its dipole in small fields, in PySCF, 4 runs (1 to 6 atoms): 14 to 494 s each on 4 vCPUs (AMD EPYC).", "ωB97X-D3(BJ) relaxations of a cation, with its vibrations, and its single points in four functionals and with spin–orbit coupling, in PySCF, 4 runs (1 to 6 atoms): 10 to 443 s each on 4 vCPUs (AMD EPYC, Intel Xeon).", "ωB97X-D3(BJ) relaxations of an anion, with its vibrations, and its single points in four functionals and with spin–orbit coupling, in PySCF, 4 runs (1 to 6 atoms): 13 to 817 s each on 4 vCPUs (AMD EPYC, Intel Xeon).", "CCSD(T) in a quadruple-zeta basis, in PySCF, 6 runs (1 to 2 atoms): 7 to 8 s each on 4 vCPUs (AMD EPYC)."]}